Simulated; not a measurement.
{"formula": "WS2", "space_group": "P6_3/mmc", "property": "point defect", "of": {"defect": "interstitial C"}, "method": {"name": "r²SCAN+rVV10 supercell at one k-point, searched from several starting structures in PBEsol, corrected for its size, and set against HSE06's band edges, with the energies of the states that are stable or nearly so from a larger supercell of 114 atoms", "program": "VASP 6.6.1, with our DFT code for the band edges and the permittivity, and pydefect 0.10.1 for the correction", "known_error": "This sort of defect wasn't checked systematically, but donors' levels deeper than 0.1 eV were 0.4 eV from measured ones on average, and anion vacancies' 0.6 eV; formation energies were 0.5 eV off for Schottky and Frenkel pairs, nearly all in halides, and a like calculation of neutral oxygen vacancies was 0.8 eV off; those tests had no larger supercell."}, "notes": ["Charges from +4 to −2 were calculated, in a supercell of 54 atoms whose images lie 9.5 Å apart. There, at one mean-value k-point, away from Γ, VASP relaxed 32 defect structures with PBEsol, and then, with r²SCAN+rVV10, the best at each charge that the defect held. A relaxation stops, often at its first step in the second functional, once it is predicted to gain under 4 meV more in the first or 8 meV in the second, and that gain is counted. One that runs out of steps may have up to 50 meV left. The size correction (after Kumagai and Oba) uses a static permittivity of 5.4 to 13.3 by axis.", "The remaining notes are on the crystal's structure and ground state.", "The gap in r²SCAN+rVV10 is typically 20 to 30% too narrow, by our tests."], "caution": "Some of these results are doubtful; see the notes after them.", "values": {"host_band_gap_eV": 1.58, "stable_charges": [0, -1, -2], "transition_levels": [{"charges": "0/-1", "above_valence_band_eV": 0.63, "below_conduction_band_eV": 0.95}, {"charges": "-1/-2", "above_valence_band_eV": 1.19, "below_conduction_band_eV": 0.39}], "formation_energy_with_fermi_level_at_valence_band_top_eV": {"+1": 4.08, "0": 3.74, "-1": 4.37, "-2": 5.56}, "formation_energy_with_fermi_level_in_mid_gap_eV": 3.58, "growth_for_these_energies": {"favours_the_defect": "most", "chemical_potentials_from_elements_at_0_K_eV": {"C": 0.0}, "in_equilibrium_with": ["elemental C"]}, "unpaired_electrons": {"0": null, "-1": 1, "-2": 0}, "capture_of_a_carrier": {"charge_before": 0, "captures": "electron", "zero_phonon_line_eV": 0.95, "relaxation_energy_eV": 0.5, "mean_phonon_energy_meV": 24, "huang_rhys_factor": 21.2, "classical_barrier_to_nonradiative_capture_eV": 0.1, "emission_peak_if_radiative_eV": 0.45, "emission_width_at_300_K_eV": 0.39}}, "structure": {"cell": {"a": 3.17, "c": 12.492}, "sites": [["W", "2c", "1/3", "2/3", 0.25], ["S", "4f", "1/3", "2/3", 0.6249]], "relaxed_in": "r²SCAN+rVV10", "starting_structure": "a measured one from the Crystallography Open Database"}, "ground_state": {"method": "r²SCAN+rVV10", "program": "our DFT code", "energy_above_hull_meV_per_atom": 0, "magnetic_order": "none"}, "notes_on_the_results": {"notes": ["Aligned by the mean electrostatic potential, HSE06's valence-band top lies 0.23 eV below r²SCAN+rVV10's, and its conduction-band bottom 0.20 eV above r²SCAN+rVV10's, whose gap is 1.15 eV with the supercell's settings. These values leave out spin–orbit coupling, which narrows the ground state's gap by 0.05 eV. Unless it is said below, a deep level stays put while those edges move, so its depth changes by that edge's shift.", "With r²SCAN+rVV10, VASP also relaxed the states that are stable or nearly so in a larger supercell, of 114 atoms whose images lie 13.8 Å apart, and corrected them likewise. That changed their energies by −0.01 eV at 0, −0.06 eV at −1 and +0.02 eV at −2. The results include those changes, while the structures, the relaxation that follows a capture and any other state's energy are the first cell's. Counting from the valence-band top, the first cell alone gave (0/−1) at 0.69 eV; (−1/−2) at 1.11 eV.", "No positive state was found to be stable in the gap (though the crossing (+1/0) lies only 0.34 eV inside the valence band).", "At a charge of 0, it has 1 S at 1.66 Å, and one S atom has moved 1.0 Å away from it. At a charge of −1, with one unpaired electron and 70% of the atoms' spin on one S and one W, it has 1 S at 1.66 Å, and one S atom has moved 1.0 Å away from it. At a charge of −2, it has 1 S at 1.69 Å, and one S atom has moved 1.0 Å away from it.", "At a charge of 0 the defect can capture an electron from the conduction-band bottom, which frees 0.95 eV. The atoms then move, by 6.4 amu^½ Å in mass-weighted distance, and give 0.50 eV to phonons, so the emission peaks at 0.45 eV. By the forces that set off that motion, the phonons' mean energy is 24 meV, and so the Huang–Rhys factor is 21. That makes the band 0.26 eV wide at half its height in the cold, and 0.39 eV at 300 K. The two states' parabolas cross 0.10 eV up, which is the classical barrier to capture without light. Any error in HSE06's gap passes into these energies. Stiff modes rule the phonons' mean energy, so the Huang–Rhys factor is a lower bound. In our tests in GaN, this method's emission peaks were 0.15 to 0.9 eV too low.", "At a charge of 0 at least one starting structure didn't settle, or rearranged the whole cell, and is left out. The spin isn't settled, since in the first supercell, with two unpaired electrons the charge of 0 lies only about 0.10 eV higher than with none.", "These numbers aren't settled, and are only for information. With the Fermi level at the valence-band top, the formation energy came out at 4.83 eV at a charge of +2.", "At a charge of +1, where it isn't stable, the last carriers may be the band's own, which only so small a cell holds near the defect. Each charge's spin was chosen at a k-point that splits degenerate levels, and in PBEsol unless another came close there, so a higher one may be the true one. Only its likeliest places were calculated, so a lower one may have been missed. Only the nearest neighbours are listed, so longer bonds may be left out.", "The functionals r²SCAN+rVV10, HSE06 and DD-RSH-CAM agree that this defect can turn negative (an acceptor level), and that it is stable at a charge of 0, −1 and −2. A level counts here however deep it is, and needn't dope the crystal. Of the levels that can be compared, (−1/−2) differs most: r²SCAN+rVV10, HSE06 and DD-RSH-CAM put it 75%, 85% and 84% of the way up their gaps, and differ by 10% of the gap. These results aren't independent: each hybrid starts from r²SCAN+rVV10's structures and spins and tries no other charge, and r²SCAN+rVV10 takes HSE06's band edges.", "Across a series of dopants between the atoms in this crystal, r²SCAN+rVV10, HSE06 and DD-RSH-CAM only partly agree on the trend of the levels that all three give as values. Among 6 dopants, 10 pairs of those levels have the same charges and lie at least 5% of the gap apart in some functional, and all three put 7 of these pairs in the same order. That leaves out any level that one of them doesn't settle, on which they may agree less. On whether a dopant can turn positive, negative, both or neither anywhere in the gap, they agree for 10 of the 11 whose stable charges all three give."]}, "run_times": {"this_property": ["Our DFT code, r²SCAN single point, 2 runs (6 atoms): 5 s (98 k-points) and 5 s (432 k-points) on 4 vCPUs (AMD EPYC).", "Our DFT code, r²SCAN single point with band energies, 4 runs (6 atoms): from 4 s (98 k-points, bands at 7 k-points) to 5 s (98 k-points, bands at 21 k-points) on 4 vCPUs (AMD EPYC), summing to 18 s.", "Our DFT code, HSE06 single point with band energies (6 atoms, 243 k-points, bands at 4 k-points): 33 s on 16 vCPUs (AMD EPYC).", "Our DFT code, r²SCAN DFPT Γ-point phonons, permittivity and Born charges with their ground state (6 atoms, 243 k-points, further k-points of its own for the field's response): 18 s on 16 vCPUs (AMD EPYC).", "pydefect, finite-size charge corrections, 32 runs: 1 to 4 s each on 4 vCPUs, summing to 83 s.", "Its runs, timed or not, include those on the perfect crystal, and any on an element, but not those behind its hull of competing phases."]}}